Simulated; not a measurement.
{"formula": "Cd5Te4Se", "space_group": "P3m1", "property": "lattice thermal conductivity", "of": {"temperature_K": 300}, "method": {"name": "the phonons' Boltzmann equation with three-phonon, four-phonon and isotope scattering, and wave-like tunnelling between branches, on forces from r²SCAN+rVV10", "program": "The DFT code, phono3py 4.13 and FourPhonon 1.3, with our own scripts for the force constants", "known_error": "In our test of r²SCAN near 300 K on 44 crystals that are bonded in three dimensions, it lay typically 13% above single crystals' measured values and 50% above polycrystals', and one in ten was off by a factor of 2."}, "notes": ["Te and Se are ordered here on sites with like surroundings, over which a real sample may mix them at random. The conductivity is the ordered model's. Scattering by disorder is left out, so the disordered alloy's may be several times lower, above all where it mixes unlike masses.", "The conductivity is a mean over directions, for the perfect lattice as it is at 0 K, whether or not that survives to this temperature.", "The force constants were fitted to the forces in 70 randomly displaced supercells, with Born charges found by perturbation theory with r²SCAN.", "The strongest bonds set the cubic forces' share, which says little of a loosely held atom.", "The carriers' medians are weighted by the heat that each mode carries, and that of the free path needn't be the product of the other two. These medians follow whichever modes still carry the heat, so more scattering can raise them.", "Branches are counted from the lowest at each wavevector.", "The phonons' mesh has 363 wavevectors, and a listed mode's share of the heat is that of all its equivalent wavevectors together. The modes nearest Γ also stand for the longer waves that the mesh misses, so their shares, and those of the lowest frequencies, depend on the mesh. The four-phonon rates are sampled at random, so the lifetime and share of a mode that is scattered mostly that way can be far off.", "Tunnelling between branches is in the conductivity, and is left out of the shares of the heat and of the medians.", "An element's sites are numbered in the order in which the structure lists them.", "Wavevectors q are in the reciprocal axes of the conventional cell.", "The values leave out spin–orbit coupling.", "The remaining notes are on the crystal's structure and ground state.", "Without spin–orbit coupling, a narrow gap in r²SCAN+rVV10 of a compound of Sb, Te, Hg or Tl can be too wide as well as too narrow.", "With spin–orbit coupling a gap in r²SCAN+rVV10 is usually too narrow, so it needn't be nearer the real one than the gap without."], "caution": "Some of these results are doubtful; see the notes after them.", "structure": {"cell": {"a": 4.546, "c": 37.244}, "sites": [["Cd", "1a", 0, 0, 0], ["Cd", "1a", 0, 0, 0.1928], ["Cd", "1a", 0, 0, 0.3853], ["Cd", "1a", 0, 0, 0.5902], ["Cd", "1a", 0, 0, 0.795], ["Cd", "1b", "1/3", "2/3", 0.0901], ["Cd", "1b", "1/3", "2/3", 0.2829], ["Cd", "1b", "1/3", "2/3", 0.4877], ["Cd", "1b", "1/3", "2/3", 0.6926], ["Cd", "1b", "1/3", "2/3", 0.8973], ["Te", "1a", 0, 0, 0.1167], ["Te", "1a", 0, 0, 0.3096], ["Te", "1a", 0, 0, 0.5144], ["Te", "1a", 0, 0, 0.7192], ["Te", "1a", 0, 0, 0.9239], ["Te", "1b", "1/3", "2/3", 0.412], ["Te", "1b", "1/3", "2/3", 0.6168], ["Te", "1b", "1/3", "2/3", 0.8216], ["Se", "1b", "1/3", "2/3", 0.019], ["Se", "1b", "1/3", "2/3", 0.2118]], "relaxed_in": "r²SCAN+rVV10", "starting_structure": "a calculated one from the Alexandria database"}, "values": {"conductivity_W_per_m_K": 2.9, "conductivity_by_axis_W_per_m_K": {"a": 3.1, "b": 3.1, "c": 2.6}, "isotopically_pure_conductivity_W_per_m_K": 2.9, "conductivity_in_100_nm_grains_W_per_m_K": 1.7, "conductivity_by_axis_within_one_100_nm_grain_W_per_m_K": {"a": 1.9, "b": 1.9, "c": 1.3}, "frequency_below_which_heat_is_carried_in_100_nm_grains_cm-1": {"50%": 32, "90%": 86}, "percent_of_heat_by_the_lowest_three_branches_in_100_nm_grains": 20, "lattice_thermal_diffusivity_mm2_per_s": 2.4, "isochoric_heat_capacity_MJ_per_m3_K": 1.21, "heat_carriers": {"median_free_path_nm": 77, "median_speed_km_per_s": 1.4, "median_lifetime_ps": 56, "percent_of_heat_capacity_that_carries_half_the_heat": 1.2}, "frequency_below_which_heat_is_carried_cm-1": {"50%": 25, "90%": 61}, "percent_of_heat_by_frequency_cm-1": {"0 to 20": 34, "20 to 30": 29, "30 to 40": 13, "40 to 50": 8, "50 to 60": 5, "60 to 70": 2, "70 to 80": 2, "80 to 90": 2, "over 90": 5}, "percent_of_heat_by_branch": {"1": 10, "2": 12, "3": 7, "4": 8, "5": 8, "6": 3, "7 to 60": 50}, "modes_that_carry_the_most_heat": [{"branch": 9, "at": "q = (1/11, 0, 0)", "equivalent_wavevectors": 6, "frequency_cm-1": 25, "speed_km_per_s": 3.1, "lifetime_ps": 56, "percent_of_heat": 4.8}, {"branch": 5, "at": "q = (0, 0, 1/3)", "equivalent_wavevectors": 2, "frequency_cm-1": 11, "speed_km_per_s": 3.6, "lifetime_ps": 390, "percent_of_heat": 4.1}, {"branch": 2, "at": "q = (1/11, 0, 0)", "equivalent_wavevectors": 6, "frequency_cm-1": 11, "speed_km_per_s": 1.4, "lifetime_ps": 200, "percent_of_heat": 3.3}, {"branch": 12, "at": "q = (1/11, 0, 1/3)", "equivalent_wavevectors": 6, "frequency_cm-1": 27, "speed_km_per_s": 3.0, "lifetime_ps": 36, "percent_of_heat": 2.4}, {"branch": 1, "at": "q = (1/11, 0, 0)", "equivalent_wavevectors": 6, "frequency_cm-1": 10, "speed_km_per_s": 1.3, "lifetime_ps": 140, "percent_of_heat": 1.9}, {"branch": 1, "at": "q = (1/11, 0, 1/3)", "equivalent_wavevectors": 6, "frequency_cm-1": 11, "speed_km_per_s": 1.3, "lifetime_ps": 160, "percent_of_heat": 1.9}, {"branch": 10, "at": "q = (0, 0, 1/3)", "equivalent_wavevectors": 2, "frequency_cm-1": 21, "speed_km_per_s": 3.5, "lifetime_ps": 110, "percent_of_heat": 1.9}, {"branch": 2, "at": "q = (0, 1/11, 1/3)", "equivalent_wavevectors": 6, "frequency_cm-1": 11, "speed_km_per_s": 1.3, "lifetime_ps": 140, "percent_of_heat": 1.8}], "heat_capacity_weighted_anharmonic_linewidth_percent_of_frequency": 3.2, "cubic_forces_at_classical_thermal_displacements_percent_of_harmonic": 25, "four_phonon_percent_of_heat_carrying_phonons_scattering": 31, "tunnelling_percent_of_conductivity": 6}, "ground_state": {"method": "r²SCAN+rVV10", "program": "dft", "energy_above_hull_meV_per_atom": 14, "magnetic_order": "none"}, "notes_on_the_results": {"notes": ["The conductivity would be 58% higher without four-phonon scattering, and 1% lower in the relaxation-time approximation.", "Our own correction for the longest sound waves, which phono3py's mesh samples poorly, gives 7% of the conductivity.", "The grains' walls are taken to scatter every phonon. The conductivity in grains includes 0.16 W/(m K) of tunnelling, which was calculated again with the walls' scattering added to the modes' widths. The values by axis within one grain include tunnelling.", "Tunnelling isn't calculated again for the mean values without four-phonon scattering and with one isotope of each element, but is held at 0.16 W/(m K).", "By the fitted force constants, the lowest optical mode at Γ is 12 cm⁻¹, moving the atoms mostly perpendicular to c, with 50% of its kinetic energy on Cd and 43% on Te (11% on Te4); and the lowest mode of the waves that double the cell, at A, is 6 cm⁻¹, moving the atoms mostly perpendicular to c, with 49% of its kinetic energy on Cd and 44% on Te. Under 40 cm⁻¹ the fit can be off by tens of cm⁻¹, and can hide a weak instability. A mode can be low because its atoms are heavy, so these shares needn't show which atom is held most loosely.", "In its harmonic spectrum, by frozen waves, a mode at Γ or on the zone's boundary is too soft, beside the calculation's noise, to be sure of its frequency or that it's real.", "The remaining notes are on the crystal's structure and ground state.", "The ground state's band edges weren't searched for again with spin–orbit coupling, so its gap with that may be too wide."]}, "run_times": {"this_property": ["Drawing of randomly displaced supercells: 2 s on 4 vCPUs (AMD EPYC).", "r²SCAN+rVV10 single point, 74 runs: from 30 s (80 atoms, 4 k-points) to 3.4 min (100 atoms, 6 k-points) on 16 vCPUs, summing to 81 min.", "r²SCAN DFPT permittivity and Born charges with their ground state (20 atoms, 64 k-points, 288-point k-mesh for the density and further k-points of its own for the field's response): 8.4 min on 16 vCPUs (AMD EPYC).", "phono3py and FourPhonon, phonon Boltzmann transport with three-phonon scattering and randomly sampled four-phonon processes, after a fit of force constants to given forces (20 atoms, 363 three-phonon q-points): 6.6 min on 16 vCPUs (AMD EPYC).", "Together these used 26 vCPU-hours."]}}